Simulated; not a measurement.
{"formula": "MnAuAl", "space_group": "P6_3/mmc", "property": "magnetic ground state among collinear orders", "method": {"name": "r²SCAN", "program": "dft", "known_error": "On metals of V to Ni other than oxides and halides in our tests, it told rightly whether a magnet has a net moment or is an antiferromagnet in 82 of 96, made strong magnets' net moments 14% too large on average, and gave moments to 13 of 22 that have no magnetic order. Its competing phases and elements may have used any of our builds. Put on one zero, their energies agreed within 0.13 meV per atom in nine of ten, but about one magnetic run in fifty ended in another state."}, "notes": ["The moments are spins alone, and a site's is that within a sphere whose radius is about 0.4 of its atom's shortest bond.", "The values with spin–orbit coupling rest on a further run, with no atom moved and the spins started along c. All the others leave it out.", "Plain r²SCAN's moments in the antiferromagnetic metals that we tested were about right where the measured ones are large, but 1 to 2 μB too high where those are about 2 μB or less. Plain r²SCAN also gives moments, small or large, to many metals that have no magnetic order.", "r²SCAN's large moments on Mn made several metals' volumes over 5% too large in our tests."], "caution": "Some of these results are doubtful; see the notes after them.", "values": {"magnetic_order": "antiferromagnetic", "kind_of_order_is_decided_in_this_method": true, "net_moment_μB_per_formula_unit": 0.0, "site_moments_μB": {"Mn": [4.01, -4.01], "Au": [0.03, -0.03]}, "with_spin_orbit": {"sizes_of_spin_moments_μB": {"Mn": 4.01}}, "without_it_on_the_same_k_points": {"sizes_of_spin_moments_μB": {"Mn": 4.0}}, "list_of_orders": [{"order": "the ground state's order (spins opposed in none of the Mn–Mn pairs at 2.83 Å and 2/3 at 4.40 Å)", "energy_meV_per_magnetic_atom": -43}, {"order": "spins opposed in half of the Mn–Mn pairs at 2.83 Å and none at 4.40 Å", "energy_meV_per_magnetic_atom": -34}, {"order": "parallel spins", "energy_meV_per_magnetic_atom": 0}, {"order": "spins opposed in all of the Mn–Mn pairs at 2.83 Å and none at 4.40 Å", "energy_meV_per_magnetic_atom": 39}]}, "structure": {"cell": {"a": 4.4, "c": 5.673}, "sites": [["Mn", "2a", 0, 0, 0], ["Au", "2c", "1/3", "2/3", 0.25], ["Al", "2d", "1/3", "2/3", 0.75]], "relaxed_in": "r²SCAN", "starting_structure": "a calculated one from the Alexandria database"}, "ground_state": {"method": "r²SCAN", "program": "dft", "energy_above_hull_meV_per_atom": 9}, "notes_on_the_results": {"notes": ["By their coarse meshes of k-points, the list's energies can be several meV off.", "Spins are parallel out to 2.84 Å, and opposed in 2/3 of the Mn–Mn pairs at 4.40 Å and in 2/3 at 5.24 Å. The spins form alternating (100) layers, 3.8 Å apart.", "This is the lowest state found from six collinear starts. The list's distances and energies, per Mn, are from rougher runs with fewer k-points, on the structure relaxed from parallel spins. With the two compared states relaxed and with the full k-points, this state lies 43 meV per Mn below parallel spins. The list leaves out further states, from +58 up.", "In its magnetic order, a distortion strains the crystal by up to 0.2% and shifts atoms by up to 0.01 Å, which is averaged out in the structure that is given."]}}